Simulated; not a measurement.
{"film": "amorphous In₂O₃", "defect": "none", "method": "Plane-wave PAW DFT in VASP 6.6.1, with the potentials In_d, Ga_d_GW, Zn, O and H, at 450 eV, in a periodic amorphous cell of about 72 metal atoms, made self-consistent at the one k-point (¼, ¼, ¼). Each run begins with a rough one in PBEsol, which in a charged cell gives a BRMIX warning, as it starts from neutral atoms. Every run is a single point at a structure that r²SCAN relaxed in our DFT code, in a cell that a learned potential had quenched. The O K edge is the absorption of X-rays by one O's 1s electron, in the dipole approximation, as the mean of three polarisations. The cell is made self-consistent, without spin, with a whole 1s electron or half of one taken from that O and from the cell, in the meta-GGA r²SCAN or LAK. With that density held, the empty levels are found at four special k-points. A line's energy is its level, plus the cost in total energy of the whole hole in the same functional, plus one constant for each method, which puts crystalline ZnO's highest peak at 537.6 eV, the median of seven published spectra, which span 1.1 eV. Lines are Gaussians, 1 eV wide at half height, and there are no vibrations or excitations of a second electron. Everything is for 528 to 548 eV. The edge is where the cross-section first reaches 0.25 Mb, the mean energy is weighted by it, and a peak is a maximum that stands out by 3% of the highest. An initial-state shift is the depth of r²SCAN's 1s level with no hole, less the mean in the perfect cell. The O were drawn at random. In, Ga and Zn count as bonded to O within 2.65, 2.35 and 2.5 Å, and to H within 2.45, 2.2 and 2.25, and H to O within 1.3.", "film's_making": "The film is modelled by 7 cubic, periodic and stoichiometric cells of 180 atoms, with no surface and no hydrogen of their own. A learned potential cooled each from a melt, at 30 K/ps from 1,900 to 700 K, at no pressure. Most compositions were cooled more slowly, but those like this one then tend to crystallise. 5 more of this film's cells were dropped for beginning to crystallise. r²SCAN relaxed the cells to zero pressure, though a cube keeps a shear stress of about 1 GPa, and aged them: it put a vacancy (neutral, and +2) or a proton at each O, or a hydride beside each metal atom, relaxed, undid that and relaxed again, and kept any form that was over 0.04 eV lower with no O–O or metal–metal bond. A wider search can still find lower ones. A sputtered or ALD film isn't made so, and its structure may differ.", "known_errors": "At three sites in r²SCAN with a whole hole, a 3×3×3 mesh in place of the four k-points changed the cross-section by 1% on average, and moved the edge and peaks by at most 0.1 eV, though a faint peak can come or go. No larger cell was tried, and no second code has repeated a spectrum.", "lab_check": "Six measured peaks of crystalline β-Ga₂O₃, In₂O₃ and Mg(OH)₂ were compared with our nearest ones. On the scale that we had fixed beforehand, from the highest peaks of ZnO and MgO, r²SCAN's with a whole hole were 1.0 eV off on average, or 30% of the peaks' spacing, which misses our bar of 15%. That matched different peaks of MgO, so after seeing the spectra we set the scale here on ZnO alone. On it the miss is 0.5 eV (15%) with a whole hole in either functional, which is no fresh test. Half a hole does as well on the oxides, but gives no separate first peak in the hydroxide. The heights weren't checked, and we found no measured spectrum of a film like these or of a defect.", "series": "O K edges: perfect cells of amorphous In₂O₃", "cell": {"name": "cell 6", "atoms": "In72 O108", "side_Å": 13.45, "film's_density_g/cm³": 6.77}, "atoms": [{"O": "atom 176", "neighbours_(and_how_many_O_each_metal_has)": "In at 2.05 Å (6 O), In at 2.14 Å (6 O), In at 2.24 Å (7 O), In at 2.57 Å (6 O)", "initial-state_shift_in_r²SCAN_eV": -0.41, "cross-section_in_Mb_at_every_0.5_eV_from_528_eV": {"r²SCAN, whole hole": "0.00 0.00 0.00 0.01 0.02 0.06 0.12 0.24 0.51 0.83 1.05 1.10 0.85 0.51 0.38 0.45 0.58 0.63 0.69 0.79 0.81 0.74 0.72 0.74 0.67 0.55 0.47 0.42 0.36 0.31 0.28 0.26 0.25 0.25 0.25 0.25 0.27 0.31 0.34 0.37 0.38"}, "peaks_in_eV_(and_Mb)": {"r²SCAN, whole hole": "533.3 (1.11), 537.8 (0.82)", "r²SCAN, half a hole": "533.4 (1.26), 537.5 (0.96), 539.4 (0.93)", "LAK, whole hole": "533.4 (1.08), 537.8 (0.79)"}, "edge_eV": {"r²SCAN, whole hole": 531.51, "r²SCAN, half a hole": 531.38, "LAK, whole hole": 531.51}, "mean_energy_eV": {"r²SCAN, whole hole": 538.12, "r²SCAN, half a hole": 538.22, "LAK, whole hole": 538.11}}, {"O": "atom 100", "neighbours_(and_how_many_O_each_metal_has)": "In at 2.05 Å (5 O), In at 2.07 Å (5 O), In at 2.09 Å (6 O)", "initial-state_shift_in_r²SCAN_eV": -0.49, "cross-section_in_Mb_at_every_0.5_eV_from_528_eV": {"r²SCAN, whole hole": "0.00 0.00 0.00 0.01 0.02 0.06 0.14 0.27 0.45 0.70 0.92 1.00 0.84 0.58 0.47 0.48 0.53 0.59 0.62 0.64 0.68 0.72 0.72 0.74 0.75 0.65 0.51 0.42 0.38 0.37 0.35 0.32 0.31 0.34 0.36 0.38 0.40 0.40 0.38 0.37 0.34"}, "peaks_in_eV_(and_Mb)": {"r²SCAN, whole hole": "533.4 (1.00), 539.8 (0.76), 546.1 (0.40)", "r²SCAN, half a hole": "533.6 (1.01), 539.8 (0.96), 545.7 (0.46)", "LAK, whole hole": "533.4 (0.97), 539.8 (0.71), 546.0 (0.40)"}, "edge_eV": {"r²SCAN, whole hole": 531.43, "r²SCAN, half a hole": 531.35, "LAK, whole hole": 531.41}, "mean_energy_eV": {"r²SCAN, whole hole": 538.54, "r²SCAN, half a hole": 538.69, "LAK, whole hole": 538.52}}, {"O": "atom 91", "neighbours_(and_how_many_O_each_metal_has)": "In at 2.11 Å (6 O), In at 2.14 Å (5 O), In at 2.15 Å (6 O), In at 2.25 Å (6 O)", "initial-state_shift_in_r²SCAN_eV": 0.4, "cross-section_in_Mb_at_every_0.5_eV_from_528_eV": {"r²SCAN, whole hole": "0.00 0.00 0.00 0.00 0.00 0.01 0.03 0.10 0.22 0.44 0.75 1.05 1.29 1.22 0.87 0.63 0.58 0.61 0.65 0.65 0.69 0.70 0.67 0.63 0.57 0.55 0.54 0.50 0.44 0.40 0.35 0.30 0.27 0.24 0.24 0.28 0.29 0.29 0.28 0.29 0.30"}, "peaks_in_eV_(and_Mb)": {"r²SCAN, whole hole": "534.1 (1.32), 538.3 (0.70)", "r²SCAN, half a hole": "534.3 (1.38), 538.8 (0.85)", "LAK, whole hole": "534.2 (1.29), 538.5 (0.65)"}, "edge_eV": {"r²SCAN, whole hole": 532.08, "r²SCAN, half a hole": 531.93, "LAK, whole hole": 532.05}, "mean_energy_eV": {"r²SCAN, whole hole": 538.2, "r²SCAN, half a hole": 538.4, "LAK, whole hole": 538.18}}, {"O": "atom 172", "neighbours_(and_how_many_O_each_metal_has)": "In at 2.15 Å (6 O), In at 2.20 Å (5 O), In at 2.25 Å (6 O), In at 2.28 Å (6 O)", "initial-state_shift_in_r²SCAN_eV": 0.26, "cross-section_in_Mb_at_every_0.5_eV_from_528_eV": {"r²SCAN, whole hole": "0.00 0.00 0.00 0.00 0.01 0.03 0.10 0.24 0.55 0.99 1.17 1.09 0.98 0.81 0.57 0.46 0.51 0.59 0.57 0.51 0.52 0.56 0.57 0.58 0.63 0.64 0.52 0.43 0.40 0.37 0.37 0.44 0.46 0.39 0.33 0.32 0.29 0.28 0.31 0.32 0.31"}, "peaks_in_eV_(and_Mb)": {"r²SCAN, whole hole": "533.0 (1.17), 536.6 (0.60), 540.2 (0.65), 543.8 (0.47)", "r²SCAN, half a hole": "533.8 (1.32), 536.3 (0.69), 540.0 (0.82), 543.4 (0.58)", "LAK, whole hole": "532.9 (1.12), 536.6 (0.56), 540.3 (0.62), 543.8 (0.46)"}, "edge_eV": {"r²SCAN, whole hole": 531.52, "r²SCAN, half a hole": 531.38, "LAK, whole hole": 531.47}, "mean_energy_eV": {"r²SCAN, whole hole": 538.16, "r²SCAN, half a hole": 538.22, "LAK, whole hole": 538.16}}, {"O": "atom 106", "neighbours_(and_how_many_O_each_metal_has)": "In at 2.12 Å (6 O), In at 2.13 Å (5 O), In at 2.17 Å (6 O), In at 2.17 Å (6 O)", "initial-state_shift_in_r²SCAN_eV": -0.06, "cross-section_in_Mb_at_every_0.5_eV_from_528_eV": {"r²SCAN, whole hole": "0.00 0.00 0.00 0.00 0.01 0.03 0.07 0.14 0.25 0.52 0.92 1.19 1.02 0.69 0.54 0.53 0.54 0.53 0.60 0.69 0.67 0.65 0.74 0.73 0.69 0.68 0.68 0.63 0.53 0.47 0.45 0.39 0.35 0.33 0.31 0.29 0.28 0.28 0.28 0.29 0.32"}, "peaks_in_eV_(and_Mb)": {"r²SCAN, whole hole": "533.5 (1.19), 537.6 (0.70), 539.2 (0.75)", "r²SCAN, half a hole": "533.6 (1.26), 538.9 (0.85), 540.8 (0.90)", "LAK, whole hole": "533.5 (1.15), 537.6 (0.66), 539.2 (0.71)"}, "edge_eV": {"r²SCAN, whole hole": 531.99, "r²SCAN, half a hole": 531.89, "LAK, whole hole": 531.98}, "mean_energy_eV": {"r²SCAN, whole hole": 538.56, "r²SCAN, half a hole": 538.73, "LAK, whole hole": 538.57}}, {"O": "atom 157", "neighbours_(and_how_many_O_each_metal_has)": "In at 2.16 Å (5 O), In at 2.17 Å (5 O), In at 2.21 Å (5 O), In at 2.22 Å (6 O)", "initial-state_shift_in_r²SCAN_eV": 0.74, "cross-section_in_Mb_at_every_0.5_eV_from_528_eV": {"r²SCAN, whole hole": "0.00 0.00 0.00 0.00 0.00 0.01 0.03 0.12 0.33 0.64 1.03 1.28 1.15 0.89 0.71 0.63 0.69 0.78 0.75 0.66 0.60 0.62 0.65 0.60 0.52 0.45 0.39 0.35 0.33 0.29 0.29 0.32 0.33 0.29 0.24 0.23 0.26 0.31 0.36 0.39 0.38"}, "peaks_in_eV_(and_Mb)": {"r²SCAN, whole hole": "533.5 (1.28), 536.6 (0.78), 539.0 (0.65), 543.9 (0.33)", "r²SCAN, half a hole": "533.8 (1.21), 536.4 (0.96), 538.7 (0.87), 543.5 (0.41)", "LAK, whole hole": "533.5 (1.23), 536.5 (0.75), 538.9 (0.61), 543.9 (0.34)"}, "edge_eV": {"r²SCAN, whole hole": 531.85, "r²SCAN, half a hole": 531.69, "LAK, whole hole": 531.79}, "mean_energy_eV": {"r²SCAN, whole hole": 538.04, "r²SCAN, half a hole": 538.16, "LAK, whole hole": 538.01}}, {"O": "atom 174", "neighbours_(and_how_many_O_each_metal_has)": "In at 2.09 Å (6 O), In at 2.12 Å (6 O), In at 2.16 Å (6 O), In at 2.26 Å (6 O)", "initial-state_shift_in_r²SCAN_eV": -0.17, "cross-section_in_Mb_at_every_0.5_eV_from_528_eV": {"r²SCAN, whole hole": "0.00 0.00 0.00 0.00 0.01 0.03 0.07 0.14 0.29 0.61 0.96 1.02 0.83 0.66 0.62 0.57 0.62 0.64 0.64 0.63 0.62 0.68 0.76 0.84 0.89 0.87 0.72 0.56 0.45 0.37 0.32 0.30 0.29 0.26 0.24 0.24 0.25 0.27 0.30 0.31 0.33"}, "peaks_in_eV_(and_Mb)": {"r²SCAN, whole hole": "533.3 (1.04), 540.2 (0.89)", "r²SCAN, half a hole": "533.4 (1.03), 540.4 (1.10)", "LAK, whole hole": "533.3 (0.98), 540.3 (0.84)"}, "edge_eV": {"r²SCAN, whole hole": 531.91, "r²SCAN, half a hole": 531.79, "LAK, whole hole": 531.9}, "mean_energy_eV": {"r²SCAN, whole hole": 538.42, "r²SCAN, half a hole": 538.63, "LAK, whole hole": 538.43}}, {"O": "atom 164", "neighbours_(and_how_many_O_each_metal_has)": "In at 2.10 Å (5 O), In at 2.15 Å (5 O), In at 2.17 Å (6 O), In at 2.18 Å (6 O)", "initial-state_shift_in_r²SCAN_eV": 0.35, "cross-section_in_Mb_at_every_0.5_eV_from_528_eV": {"r²SCAN, whole hole": "0.00 0.00 0.00 0.00 0.00 0.02 0.05 0.14 0.31 0.65 1.13 1.29 1.05 0.80 0.60 0.51 0.45 0.44 0.51 0.57 0.59 0.61 0.60 0.56 0.58 0.64 0.65 0.60 0.54 0.47 0.43 0.40 0.36 0.34 0.34 0.36 0.39 0.39 0.38 0.36 0.35"}, "peaks_in_eV_(and_Mb)": {"r²SCAN, whole hole": "533.4 (1.30), 538.7 (0.61), 540.8 (0.66), 546.3 (0.39)", "r²SCAN, half a hole": "533.5 (1.44), 538.3 (0.70), 540.7 (0.82)", "LAK, whole hole": "533.3 (1.22), 538.7 (0.58), 540.9 (0.63), 546.3 (0.40)"}, "edge_eV": {"r²SCAN, whole hole": 531.86, "r²SCAN, half a hole": 531.82, "LAK, whole hole": 531.81}, "mean_energy_eV": {"r²SCAN, whole hole": 538.61, "r²SCAN, half a hole": 538.71, "LAK, whole hole": 538.61}}], "mean_spectrum_of_those_atoms": {"cross-section_in_Mb_at_every_0.5_eV_from_528_eV": {"r²SCAN, whole hole": "0.00 0.00 0.00 0.00 0.01 0.03 0.08 0.17 0.36 0.67 0.99 1.13 1.00 0.77 0.59 0.53 0.56 0.60 0.63 0.64 0.65 0.66 0.68 0.68 0.66 0.63 0.56 0.49 0.43 0.38 0.35 0.34 0.33 0.30 0.29 0.29 0.30 0.32 0.33 0.34 0.34", "r²SCAN, half a hole": "0.00 0.00 0.00 0.01 0.03 0.06 0.12 0.22 0.39 0.65 0.96 1.17 1.12 0.90 0.69 0.64 0.67 0.71 0.74 0.74 0.76 0.79 0.81 0.83 0.84 0.81 0.73 0.62 0.53 0.48 0.45 0.42 0.39 0.36 0.35 0.35 0.35 0.36 0.37 0.37 0.38", "LAK, whole hole": "0.00 0.00 0.00 0.00 0.01 0.03 0.08 0.18 0.38 0.67 0.96 1.08 0.97 0.77 0.61 0.55 0.55 0.57 0.59 0.61 0.61 0.62 0.64 0.64 0.63 0.60 0.55 0.48 0.42 0.38 0.35 0.34 0.33 0.30 0.29 0.29 0.30 0.31 0.33 0.33 0.33"}, "peaks_in_eV_(and_Mb)": {"r²SCAN, whole hole": "533.5 (1.13), 539.2 (0.68)", "r²SCAN, half a hole": "533.6 (1.18), 539.9 (0.84)", "LAK, whole hole": "533.5 (1.08), 539.2 (0.64)"}, "edge_eV": {"r²SCAN, whole hole": 531.74, "r²SCAN, half a hole": 531.62, "LAK, whole hole": 531.71}, "mean_energy_eV": {"r²SCAN, whole hole": 538.33, "r²SCAN, half a hole": 538.47, "LAK, whole hole": 538.32}}, "run_times": ["r²SCAN ground state, with core levels and field gradients, in VASP (180 atoms): 550 s on 16 vCPUs (AMD EPYC).", "r²SCAN single point with a core hole, and its absorption at that density, in VASP, 8 runs (180 atoms): 1,846 to 2,435 s each on 16 vCPUs (AMD EPYC, Intel Xeon).", "r²SCAN single point with half a core hole, and its absorption at that density, in VASP, 8 runs (180 atoms): 1,476 to 2,658 s each on 16 vCPUs (AMD EPYC, Intel Xeon).", "LAK single point with a core hole, and its absorption at that density, in VASP, 8 runs (180 atoms): 1,705 to 3,403 s each on 16 vCPUs (AMD EPYC, Intel Xeon).", "LAK ground state, with core levels and field gradients, in VASP (180 atoms): 957 s on 16 vCPUs (AMD EPYC)."]}